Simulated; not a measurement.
{"series": "Fluorite oxides with 1 Ba on cation sites and 1 anion vacancy, in a cell of 32 formula units, as a (111) film at +3% strain", "what_changes": "the host", "about": "These values are gathered from the members' own records, and the series may have further members that aren't given here. A pair of members is compared in the methods that have both. The methods disagree on it if two put it in opposite orders, each by more than any stated margin, and it's otherwise too close to tell if one is within that margin. Signs are counted likewise. A percentage is null where the mean size is within the margin. Agreement between methods doesn't show that they're right.", "quantities": [{"quantity": "the monoclinic (P2₁/c) phase's energy over that of the polar phase in the film's named orientation, in meV per formula unit", "methods_and_checks": ["DFT, from structures that the learned potential PET-MAD proposed. Each semilocal functional has its own relaxations, and any other method is a single point on those of r²SCAN+rVV10. A film is a bulk cell, strained from its own composition's stress-free polar phase. This phase takes its lowest orientation on that plane in r²SCAN+rVV10, while the polar one that it's set against isn't turned. The other methods mostly keep that orientation, which needn't be their lowest. The nearest checks against measurements follow, for r²SCAN+rVV10. The tetragonal phase's energy over the monoclinic's at 0 K, against the heats of that change in hot HfO2 and ZrO2: 28% too high on 2 values (mark 30%); the change is 98% off. This missed our marks. Whether the dopants with which one lab found a high remanent polarisation (Y, La, Sr, Ba, Nd, Sm and Er) favour polar over monoclinic HfO2, at 6.25%, more than those with a low one (Al, Ga, In, Mg, Co and Ni): 42 of 42 pairs go the right way. This met our marks. The order within either group wasn't tested. Which way HfO2's phases move with more Y, Sr, Ba, Mg or Ce, against experiment: 5 of 6 go the right way. This met our marks. The wrong one is Mg's."], "members": [{"member": "Hf0.5Zr0.5O2", "r²SCAN+rVV10": -42.2, "r²SCAN": -45.3, "PBEsol": -48.3, "LDA": -45.2, "HSE06": -40.4}, {"member": "HfO2", "r²SCAN+rVV10": -45.7, "r²SCAN": -48.2, "PBEsol": -51.4, "LDA": -49.0, "HSE06": -36.4}, {"member": "ZrO2", "r²SCAN+rVV10": -39.6, "r²SCAN": -42.3, "PBEsol": -46.2, "LDA": -42.5, "HSE06": -43.8}], "agreement": {"margin": 2.0, "all methods": {"on_each_member's_sign": {"agree": 3, "disagree": 0}, "on_each_pair's_order": {"agree": 0, "disagree": 3}}, "r²SCAN against r²SCAN+rVV10": {"on_each_member's_sign": {"agree": 3, "disagree": 0}, "on_each_pair's_order": {"agree": 3, "disagree": 0}, "mean_difference": -2.77, "mean_absolute_difference_as_percent_of_the_mean_size": 6.5, "mean_absolute_difference_in_changes_between_members_as_percent_of_their_mean_size": 9.8}, "PBEsol against r²SCAN+rVV10": {"on_each_member's_sign": {"agree": 3, "disagree": 0}, "on_each_pair's_order": {"agree": 3, "disagree": 0}, "mean_difference": -6.13, "mean_absolute_difference_as_percent_of_the_mean_size": 14.4, "mean_absolute_difference_in_changes_between_members_as_percent_of_their_mean_size": 14.8}, "LDA against r²SCAN+rVV10": {"on_each_member's_sign": {"agree": 3, "disagree": 0}, "on_each_pair's_order": {"agree": 3, "disagree": 0}, "mean_difference": -3.07, "mean_absolute_difference_as_percent_of_the_mean_size": 7.2, "mean_absolute_difference_in_changes_between_members_as_percent_of_their_mean_size": 6.6}, "HSE06 against r²SCAN+rVV10": {"on_each_member's_sign": {"agree": 3, "disagree": 0}, "on_each_pair's_order": {"agree": 0, "disagree": 3}, "mean_difference": 2.3, "mean_absolute_difference_as_percent_of_the_mean_size": 12.0, "mean_absolute_difference_in_changes_between_members_as_percent_of_their_mean_size": 221.3}}}, {"quantity": "the tetragonal (P4₂/nmc) phase's energy over that of the polar phase in the film's named orientation, in meV per formula unit", "methods_and_checks": ["DFT, from structures that the learned potential PET-MAD proposed. Each semilocal functional has its own relaxations, and any other method is a single point on those of r²SCAN+rVV10. A film is a bulk cell, strained from its own composition's stress-free polar phase. This phase takes its lowest orientation on that plane in r²SCAN+rVV10, while the polar one that it's set against isn't turned. The other methods mostly keep that orientation, which needn't be their lowest. The nearest checks against measurements follow, for r²SCAN+rVV10. The tetragonal phase's energy over the monoclinic's at 0 K, against the heats of that change in hot HfO2 and ZrO2: 28% too high on 2 values (mark 30%); the change is 98% off. This missed our marks. Whether the dopants with which one lab found a high remanent polarisation (Y, La, Sr, Ba, Nd, Sm and Er) favour polar over monoclinic HfO2, at 6.25%, more than those with a low one (Al, Ga, In, Mg, Co and Ni): 42 of 42 pairs go the right way. This met our marks. The order within either group wasn't tested. Which way HfO2's phases move with more Y, Sr, Ba, Mg or Ce, against experiment: 5 of 6 go the right way. This met our marks. The wrong one is Mg's."], "members": [{"member": "Hf0.5Zr0.5O2", "note": "Its own record lists a doubt. The cell that is listed as tetragonal is so only on average. It has distorted with the cell's own period, and only 7% of the Hf and Zr that could have eight bonds keep them. An undistorted tetragonal phase would lie higher.", "r²SCAN": 28.1, "PBEsol": 21.7, "LDA": 10.0, "HSE06": 27.1}, {"member": "HfO2", "note": "Its own record lists a doubt. The cell that is listed as tetragonal is so only on average. It has distorted with the cell's own period, and only 11% of the Hf and Zr that could have eight bonds keep them. An undistorted tetragonal phase would lie higher.", "r²SCAN+rVV10": 17.8, "r²SCAN": 14.7, "PBEsol": 9.7, "LDA": 10.4, "HSE06": 15.9}, {"member": "ZrO2", "note": "Its own record lists a doubt. The cell that is listed as tetragonal is so only on average. It has distorted with the cell's own period, and only 7% of the Hf and Zr that could have eight bonds keep them. An undistorted tetragonal phase would lie higher.", "r²SCAN": -1.8, "PBEsol": -6.8, "LDA": -7.4, "HSE06": 4.0}]}, {"quantity": "the best-oriented polar phase's energy over that of the polar phase in the film's named orientation, in meV per formula unit", "methods_and_checks": ["DFT, from structures that the learned potential PET-MAD proposed. Each semilocal functional has its own relaxations, and any other method is a single point on those of r²SCAN+rVV10. A film is a bulk cell, strained from its own composition's stress-free polar phase. This phase takes its lowest orientation on that plane in r²SCAN+rVV10, while the polar one that it's set against isn't turned. The other methods mostly keep that orientation, which needn't be their lowest. The nearest checks against measurements follow, for r²SCAN+rVV10. The tetragonal phase's energy over the monoclinic's at 0 K, against the heats of that change in hot HfO2 and ZrO2: 28% too high on 2 values (mark 30%); the change is 98% off. This missed our marks. Whether the dopants with which one lab found a high remanent polarisation (Y, La, Sr, Ba, Nd, Sm and Er) favour polar over monoclinic HfO2, at 6.25%, more than those with a low one (Al, Ga, In, Mg, Co and Ni): 42 of 42 pairs go the right way. This met our marks. The order within either group wasn't tested. Which way HfO2's phases move with more Y, Sr, Ba, Mg or Ce, against experiment: 5 of 6 go the right way. This met our marks. The wrong one is Mg's."], "members": [{"member": "Hf0.5Zr0.5O2", "r²SCAN+rVV10": 0.0, "r²SCAN": 0.0, "PBEsol": 0.0, "LDA": 0.0, "HSE06": 0.0}, {"member": "HfO2", "r²SCAN+rVV10": 0.0, "r²SCAN": 0.0, "PBEsol": 0.0, "LDA": 0.0, "HSE06": 0.0}, {"member": "ZrO2", "r²SCAN+rVV10": 0.0, "r²SCAN": 0.0, "PBEsol": 0.0, "LDA": 0.0, "HSE06": 0.0}], "agreement": {"margin": 2.0, "all methods": {"on_each_member's_sign": {"agree": 0, "disagree": 0, "too_close_to_tell": 3}, "on_each_pair's_order": {"agree": 0, "disagree": 0, "too_close_to_tell": 3}}, "r²SCAN against r²SCAN+rVV10": {"on_each_member's_sign": {"agree": 0, "disagree": 0, "too_close_to_tell": 3}, "on_each_pair's_order": {"agree": 0, "disagree": 0, "too_close_to_tell": 3}, "mean_difference": 0.0, "mean_absolute_difference_as_percent_of_the_mean_size": null, "mean_absolute_difference_in_changes_between_members_as_percent_of_their_mean_size": null}, "PBEsol against r²SCAN+rVV10": {"on_each_member's_sign": {"agree": 0, "disagree": 0, "too_close_to_tell": 3}, "on_each_pair's_order": {"agree": 0, "disagree": 0, "too_close_to_tell": 3}, "mean_difference": 0.0, "mean_absolute_difference_as_percent_of_the_mean_size": null, "mean_absolute_difference_in_changes_between_members_as_percent_of_their_mean_size": null}, "LDA against r²SCAN+rVV10": {"on_each_member's_sign": {"agree": 0, "disagree": 0, "too_close_to_tell": 3}, "on_each_pair's_order": {"agree": 0, "disagree": 0, "too_close_to_tell": 3}, "mean_difference": 0.0, "mean_absolute_difference_as_percent_of_the_mean_size": null, "mean_absolute_difference_in_changes_between_members_as_percent_of_their_mean_size": null}, "HSE06 against r²SCAN+rVV10": {"on_each_member's_sign": {"agree": 0, "disagree": 0, "too_close_to_tell": 3}, "on_each_pair's_order": {"agree": 0, "disagree": 0, "too_close_to_tell": 3}, "mean_difference": 0.0, "mean_absolute_difference_as_percent_of_the_mean_size": null, "mean_absolute_difference_in_changes_between_members_as_percent_of_their_mean_size": null}}}, {"quantity": "the polar phase's gap, in eV", "methods_and_checks": ["DFT, from structures that the learned potential PET-MAD proposed. Each semilocal functional has its own relaxations, and any other method is a single point on those of r²SCAN+rVV10. A film is a bulk cell, strained from its own composition's stress-free polar phase. The gap counts a defect's level. The nearest checks against measurements follow. The HSE06 gap, against a film of Hf0.5Zr0.5O2: 6% too high on 1 value (mark 10%). This met our marks."], "members": [{"member": "Hf0.5Zr0.5O2", "r²SCAN+rVV10": 4.25, "r²SCAN": 4.28, "PBEsol": 3.76, "LDA": 3.75, "HSE06": 5.34}, {"member": "HfO2", "r²SCAN+rVV10": 4.53, "r²SCAN": 4.59, "PBEsol": 3.98, "LDA": 3.97, "HSE06": 5.62}, {"member": "ZrO2", "r²SCAN+rVV10": 4.2, "r²SCAN": 4.23, "PBEsol": 3.7, "LDA": 3.69, "HSE06": 5.29}], "agreement": {"margin": 0.03, "all methods": {"on_each_member's_sign": {"agree": 3, "disagree": 0}, "on_each_pair's_order": {"agree": 3, "disagree": 0}}, "r²SCAN against r²SCAN+rVV10": {"on_each_member's_sign": {"agree": 3, "disagree": 0}, "on_each_pair's_order": {"agree": 3, "disagree": 0}, "mean_difference": 0.04, "mean_absolute_difference_as_percent_of_the_mean_size": 0.9, "mean_absolute_difference_in_changes_between_members_as_percent_of_their_mean_size": 9.1}, "PBEsol against r²SCAN+rVV10": {"on_each_member's_sign": {"agree": 3, "disagree": 0}, "on_each_pair's_order": {"agree": 3, "disagree": 0}, "mean_difference": -0.513, "mean_absolute_difference_as_percent_of_the_mean_size": 11.9, "mean_absolute_difference_in_changes_between_members_as_percent_of_their_mean_size": 18.2}, "LDA against r²SCAN+rVV10": {"on_each_member's_sign": {"agree": 3, "disagree": 0}, "on_each_pair's_order": {"agree": 3, "disagree": 0}, "mean_difference": -0.523, "mean_absolute_difference_as_percent_of_the_mean_size": 12.1, "mean_absolute_difference_in_changes_between_members_as_percent_of_their_mean_size": 18.2}, "HSE06 against r²SCAN+rVV10": {"on_each_member's_sign": {"agree": 3, "disagree": 0}, "on_each_pair's_order": {"agree": 3, "disagree": 0}, "mean_difference": 1.09, "mean_absolute_difference_as_percent_of_the_mean_size": 25.2, "mean_absolute_difference_in_changes_between_members_as_percent_of_their_mean_size": 0.0}}}, {"quantity": "the barrier to uniform reversal across the cation planes, in meV per formula unit", "methods_and_checks": ["DFT, from structures that the learned potential PET-MAD proposed. Each semilocal functional has its own relaxations, and any other method is a single point on those of r²SCAN+rVV10. A film is a bulk cell, strained from its own composition's stress-free polar phase. A barrier is its top over the starting state, so it leaves out the larger climb from any lower structure on the way. Barriers have no measured values. The nearest checks against measurements follow, for r²SCAN+rVV10. The steepest slope of a uniform reversal's energy against its polarisation, on the route where it's least, against the coercive fields along c of (111) HfO2 films with Ce, Y or Zr: 7.7 times as large on 5 values (mark 50%). This missed our marks. Films switch by nuclei and moving walls."], "members": [{"member": "Hf0.5Zr0.5O2", "note": "Its own record lists a doubt. In r²SCAN, the reversed state of the route across the cation planes distorted past our own limits for counting it as that phase, or changed its variant.", "r²SCAN+rVV10": 161.3, "PBEsol": 160.8, "LDA": 162.2, "HSE06": 189.1}, {"member": "HfO2", "note": "Its own record lists a doubt. In r²SCAN, the reversed state of the route across the cation planes distorted past our own limits for counting it as that phase, or changed its variant.", "r²SCAN+rVV10": 176.1, "PBEsol": 171.6, "LDA": 173.9, "HSE06": 201.8}, {"member": "ZrO2", "note": "Its own record lists a doubt. In r²SCAN, the reversed state of the route across the cation planes relaxed to a structure nearer to the tetragonal phase.", "r²SCAN+rVV10": 149.0, "PBEsol": 149.5, "LDA": 151.6, "HSE06": 177.8}], "agreement": {"margin": 2.0, "all methods": {"on_each_member's_sign": {"agree": 3, "disagree": 0}, "on_each_pair's_order": {"agree": 3, "disagree": 0}}, "PBEsol against r²SCAN+rVV10": {"on_each_member's_sign": {"agree": 3, "disagree": 0}, "on_each_pair's_order": {"agree": 3, "disagree": 0}, "mean_difference": -1.5, "mean_absolute_difference_as_percent_of_the_mean_size": 1.1, "mean_absolute_difference_in_changes_between_members_as_percent_of_their_mean_size": 18.5}, "LDA against r²SCAN+rVV10": {"on_each_member's_sign": {"agree": 3, "disagree": 0}, "on_each_pair's_order": {"agree": 3, "disagree": 0}, "mean_difference": 0.433, "mean_absolute_difference_as_percent_of_the_mean_size": 1.2, "mean_absolute_difference_in_changes_between_members_as_percent_of_their_mean_size": 17.7}, "HSE06 against r²SCAN+rVV10": {"on_each_member's_sign": {"agree": 3, "disagree": 0}, "on_each_pair's_order": {"agree": 3, "disagree": 0}, "mean_difference": 27.4, "mean_absolute_difference_as_percent_of_the_mean_size": 16.9, "mean_absolute_difference_in_changes_between_members_as_percent_of_their_mean_size": 11.4}}}, {"quantity": "the barrier on the lowest free path found, in meV per formula unit", "methods_and_checks": ["DFT, from structures that the learned potential PET-MAD proposed. Each semilocal functional has its own relaxations, and any other method is a single point on those of r²SCAN+rVV10. A film is a bulk cell, strained from its own composition's stress-free polar phase. A barrier is its top over the starting state, so it leaves out the larger climb from any lower structure on the way. On a free path the rows of atoms needn't reverse in step, so its barrier depends on the cell's size. The main method is r²SCAN+rVV10. The other methods have only the saddle that is highest in the main one. Barriers have no measured values. The nearest checks against measurements follow, for r²SCAN+rVV10. The steepest slope of a uniform reversal's energy against its polarisation, on the route where it's least, against the coercive fields along c of (111) HfO2 films with Ce, Y or Zr: 7.7 times as large on 5 values (mark 50%). This missed our marks. Films switch by nuclei and moving walls."], "members": [{"member": "Hf0.5Zr0.5O2", "note": "No value, for a reason that its own record gives."}, {"member": "HfO2", "note": "Not every route had a reversed state to search towards. Its own record lists a doubt. In PET-MAD the free path passes through a structure 45 meV per formula unit below both polar states. The barrier that is given counts from the start, and the climb out of that structure is larger.", "r²SCAN+rVV10": 21.6, "r²SCAN": 16.6, "PBEsol": 9.8, "LDA": 15.7, "HSE06": 16.9}, {"member": "ZrO2", "note": "Not every route had a reversed state to search towards.", "r²SCAN+rVV10": 16.3, "r²SCAN": 14.3, "PBEsol": 14.3, "LDA": 14.8, "HSE06": 12.3}], "agreement": {"margin": 2.0, "all methods": {"on_each_member's_sign": {"agree": 2, "disagree": 0}, "on_each_pair's_order": {"agree": 0, "disagree": 1}}, "r²SCAN against r²SCAN+rVV10": {"on_each_member's_sign": {"agree": 2, "disagree": 0}, "on_each_pair's_order": {"agree": 1, "disagree": 0}, "mean_difference": -3.5, "mean_absolute_difference_as_percent_of_the_mean_size": 18.5, "mean_absolute_difference_in_changes_between_members_as_percent_of_their_mean_size": 56.6}, "PBEsol against r²SCAN+rVV10": {"on_each_member's_sign": {"agree": 2, "disagree": 0}, "on_each_pair's_order": {"agree": 0, "disagree": 1}, "mean_difference": -6.9, "mean_absolute_difference_as_percent_of_the_mean_size": 36.4, "mean_absolute_difference_in_changes_between_members_as_percent_of_their_mean_size": 184.9}, "LDA against r²SCAN+rVV10": {"on_each_member's_sign": {"agree": 2, "disagree": 0}, "on_each_pair's_order": {"agree": 0, "disagree": 0, "too_close_to_tell": 1}, "mean_difference": -3.7, "mean_absolute_difference_as_percent_of_the_mean_size": 19.5, "mean_absolute_difference_in_changes_between_members_as_percent_of_their_mean_size": 83.0}, "HSE06 against r²SCAN+rVV10": {"on_each_member's_sign": {"agree": 2, "disagree": 0}, "on_each_pair's_order": {"agree": 1, "disagree": 0}, "mean_difference": -4.35, "mean_absolute_difference_as_percent_of_the_mean_size": 23.0, "mean_absolute_difference_in_changes_between_members_as_percent_of_their_mean_size": 13.2}}}, {"quantity": "the polarisation that reverses across the cation planes, in μC/cm²", "methods_and_checks": ["DFT, from structures that the learned potential PET-MAD proposed. Each semilocal functional has its own relaxations, and any other method is a single point on those of r²SCAN+rVV10. A film is a bulk cell, strained from its own composition's stress-free polar phase. The nearest checks against measurements follow, for r²SCAN+rVV10. The polarisation by the tetragonal route, against spontaneous ones inferred from Y-doped HfO2 films: 12% off on 3 values (mark 20%). This met our marks. That polarisation, against √3 times the remanent one of (111) HfO2 films with Ce, Y or Zr: 2.1 times as large on 5 values (mark 20%); the changes are 46% off; 2 of 2 go the right way. This missed our marks. A remanent value counts only the part of a film that is polar and switches."], "members": [{"member": "Hf0.5Zr0.5O2", "note": "Its own record lists a doubt. In r²SCAN, the reversed state of the route across the cation planes distorted past our own limits for counting it as that phase, or changed its variant.", "r²SCAN+rVV10": 72.2, "PBEsol": 72.2, "LDA": 70.4}, {"member": "HfO2", "note": "Its own record lists a doubt. In r²SCAN, the reversed state of the route across the cation planes distorted past our own limits for counting it as that phase, or changed its variant.", "r²SCAN+rVV10": 73.2, "PBEsol": 73.3, "LDA": 71.1}, {"member": "ZrO2", "note": "Its own record lists a doubt. In r²SCAN, the reversed state of the route across the cation planes relaxed to a structure nearer to the tetragonal phase.", "r²SCAN+rVV10": 72.8, "PBEsol": 73.2, "LDA": 71.4}], "agreement": {"margin": 0.3, "all methods": {"on_each_member's_sign": {"agree": 3, "disagree": 0}, "on_each_pair's_order": {"agree": 2, "disagree": 0, "too_close_to_tell": 1}}, "PBEsol against r²SCAN+rVV10": {"on_each_member's_sign": {"agree": 3, "disagree": 0}, "on_each_pair's_order": {"agree": 2, "disagree": 0, "too_close_to_tell": 1}, "mean_difference": 0.167, "mean_absolute_difference_as_percent_of_the_mean_size": 0.2, "mean_absolute_difference_in_changes_between_members_as_percent_of_their_mean_size": 40.0}, "LDA against r²SCAN+rVV10": {"on_each_member's_sign": {"agree": 3, "disagree": 0}, "on_each_pair's_order": {"agree": 2, "disagree": 0, "too_close_to_tell": 1}, "mean_difference": -1.77, "mean_absolute_difference_as_percent_of_the_mean_size": 2.4, "mean_absolute_difference_in_changes_between_members_as_percent_of_their_mean_size": 70.0}}}]}